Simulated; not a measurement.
{"formula": "Sr2CrNbO6", "space_group": "Fm-3m", "property": "band gap", "method": {"name": "HSE06, without phonons or spin–orbit coupling", "program": "dft", "known_error": "In our tests on 44 magnetic insulators of 3d metals, HSE06 missed the measured gap, mostly an edge of absorption, by 0.7 eV on average, and was usually too wide."}, "notes": ["Whether the gap is direct is judged in the zone of the magnetic cell, which is twice as large as the crystal's primitive cell and folds its bands.", "Excitations within a partly filled d shell can absorb light far below this gap.", "The remaining notes are on the crystal's structure and ground state.", "r²SCAN+U can choose the wrong magnetic order, or give one to a crystal that really has none."], "values": {"band_gap_eV": 3.27, "gap_type": "indirect", "least_direct_gap_eV": 3.6, "sizes_of_the_largest_moments_within_atomic_spheres_μB": {"Cr": 2.39}}, "measured": ["Measured: band gap 2.36 eV (diffuse reflectance)."], "structure": {"cell": {"a": 7.889}, "sites": [["Sr", "8c", 0.25, 0.25, 0.25], ["Cr", "4a", 0, 0, 0], ["Nb", "4b", 0.5, 0.5, 0.5], ["O", "24e", 0.2496, 0, 0]], "relaxed_in": "r²SCAN+U (U = 1 eV on Cr)", "starting_structure": "a calculated one from the Materials Project"}, "ground_state": {"method": "r²SCAN+U", "program": "dft", "energy_above_hull_meV_per_atom": 0, "band_gap_eV": 2.11, "magnetic_order": "antiferromagnetic"}, "run_times": {"this_property": ["HSE06 single point with band energies (20 atoms, 32 k-points, bands at 1 k-point, spin-polarised): 48 s on 16 vCPUs (AMD EPYC)."]}}